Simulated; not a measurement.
{"material": "amorphous Sb₂₅Ge₁₉In₁₁Se₄₅", "family": "selector and phase-change alloys", "design": {"base": "Se", "second": "Sb", "second_percent": 25, "third": "Ge", "third_percent": 19, "fourth": "In", "fourth_percent": 11}, "nominal_atomic_percent": {"Ge": 19.0, "In": 11.0, "Sb": 25.0, "Se": 45.0}, "method": "One cell of this glass, which learned potentials quenched from the melt and DFT then relaxed. One cell's values scatter about the glass's. The melts were cooled under a load, which was chosen to bring six trial glasses near their measured densities. So fast a quench leaves more disorder than a real glass has, and the composition may really crystallise or unmix. The cells were relaxed in r²SCAN+rVV10 at one k-point, without spin, first by VASP and then more tightly by our DFT code, which moved this cell's atoms by up to 0.20 Å. The density, the neighbours, the spectrum and HSE06's levels are our DFT code's, of the cells as it left them. The moduli, the formation energy and any dielectric constant are VASP's, of the cells as VASP had left them. A cell counts as relaxed if no force is over 0.15 eV/Å. A learned potential proposes how the ions follow a strain or a field, and directions in which it slides are pinned. That can leave one cell's modulus a fifth too high. The moduli are Voigt's averages, an upper bound. Neighbours are counted within 0.4 Å of the sum of their covalent radii but not across four-membered rings, and their means are over the atoms. The mean bond length averages each kind of bond's median. The formation energy is from the elements' crystals and molecules, whose runs had their own cutoff and k-meshes, with no correction. The electrons' responses are plain r²SCAN's. The spectrum is our DFT code's, of independent electrons on a 2×2×2 mesh, with the empty bands raised by HSE06's shift. Tauc's line is fitted where α is 100,000 to 400,000 per cm. The index is at 1550 nm, from that spectrum alone. The index leaves out the defects' absorption, below the Tauc gap or under 0.25 eV in r²SCAN. From that cut up to the foot of the range of Tauc's fit, or to 0.2 eV above the cut if that is higher, ε₂ is capped by a curve of Tauc's form, (1 − cut/E)², which is scaled to meet the spectrum there, so that ε₂ falls to zero with no step. That shape is a choice. The cut, and the share of ε₂ that the cap keeps, are the whole glass's. A nearly gapless cell's index can be a fifth from the others'. In plain r²SCAN this cell's gap is 0.78 eV at Γ, but 0.55 eV on the spectrum's mesh, so a gap at Γ overstates its band gap.", "check_against_measurements": {"summary": "Against measurements on chalcogenide films and glasses, this method's mean error, and its root-mean-square error in a change, were: density 3% low and 4% (32 cases, and 1 with no value); Young's modulus 14% low and 20% (32 cases); index 7% high and 11% (18 cases); dielectric constant κ 4% high and 24% (8 cases, and 2 with no value); Tauc gap 22% low and 29% (27 cases). Over amorphous materials of all sorts, they were 1% high and 2% for 50 bond lengths, and 1% high and 13% for 53 coordination numbers. Between like materials the Tauc gap did no better than predicting no change. There were too few cases to judge dielectric constant κ. No formation energy or thermal conductivity was compared. The check didn't have the cap on the spectrum, or our DFT code's relaxation, spectra and levels, so the errors with those are untested.", "properties": {"density": {"bar": "met", "least_change_taken_as_resolved": "10%"}, "Young's modulus": {"bar": "missed, with an error in a change of 20%, against a bar of 13% and 44% for predicting no change", "least_change_taken_as_resolved": "22%"}, "refractive index": {"bar": "missed, with an error in a change of 11%, against a bar of 3.5% and 22% for predicting no change", "least_change_taken_as_resolved": "13%"}, "mean bond length": {"bar": "missed, with an error in a change of 2.7% among films, against a bar of 2% and 22% for predicting no change", "least_change_taken_as_resolved": "4%"}, "mean coordination number": {"bar": "missed, with an error in a change of 13% (15% among films), against a bar of 10% and 69% for predicting no change", "least_change_taken_as_resolved": "17%"}}, "failed": {"Tauc gap, between like materials": "an error in a change of 29%, against a bar of 9% and 24% for predicting no change"}}, "atoms_in_the_cell": {"Ge": 19, "In": 11, "Sb": 25, "Se": 45}, "density_g_per_cm3": 5.334, "youngs_modulus_gpa": null, "mean_coordination": 3.06, "mean_bond_length_angstrom": 2.623, "formation_energy_ev_per_atom": -0.196, "refractive_index": 3.836, "tauc_gap_ev": 0.664, "bulk_modulus_gpa": null, "shear_modulus_gpa": null, "hse06_gap_between_levels_at_gamma_ev": 1.0, "failures": ["It gave no response to a field. The electrons didn't reach self-consistency."], "structure_from_the_learned_potential": {"cubic_cell_side_angstrom": 14.137, "positions_angstrom": {"Ge": [[11.671, 5.305, 10.287], [2.539, 11.136, 12.156], [10.236, 12.812, 8.964], [2.314, 9.266, 5.07], [5.138, 5.813, 8.679], [10.565, 11.982, 5.561], [0.144, 8.6, 6.171], [8.408, 5.865, 10.661], [9.286, 7.287, 3.676], [12.438, 11.209, 13.868], [10.415, 3.626, 4.217], [1.199, 1.483, 1.061], [5.079, 10.215, 8.989], [6.03, 7.261, 0.965], [0.965, 9.109, 12.986], [6.419, 7.23, 10.23], [4.406, 7.895, 11.494], [3.073, 0.008, 0.209], [3.824, 13.291, 11.09]], "In": [[13.472, 11.308, 3.564], [2.906, 1.778, 7.931], [13.52, 0.876, 10.853], [2.048, 3.467, 3.85], [6.119, 3.207, 5.6], [12.865, 10.272, 10.105], [13.896, 4.471, 6.423], [11.47, 2.014, 7.82], [0.563, 5.637, 10.053], [13.451, 4.623, 1.869], [10.035, 5.739, 14.022]], "Sb": [[8.828, 9.847, 1.082], [5.734, 12.296, 5.115], [10.958, 9.515, 6.574], [10.449, 14.122, 2.606], [7.677, 11.89, 11.31], [3.733, 0.211, 4.583], [2.81, 8.933, 9.677], [6.809, 13.018, 13.841], [13.435, 3.569, 12.517], [6.953, 6.168, 3.21], [5.058, 2.567, 1.217], [5.528, 5.01, 13.769], [1.99, 12.099, 8.189], [3.973, 10.655, 6.646], [6.486, 2.36, 10.247], [9.072, 0.645, 0.108], [5.158, 0.901, 12.638], [3.136, 5.716, 12.366], [8.354, 1.929, 4.296], [9.676, 5.331, 8.415], [5.796, 8.296, 4.877], [5.751, 12.77, 9.301], [3.866, 8.956, 1.361], [7.921, 2.875, 1.595], [7.86, 3.896, 12.36]], "Se": [[4.579, 3.941, 3.503], [13.46, 12.109, 11.884], [7.038, 8.925, 8.695], [5.794, 10.396, 3.202], [2.371, 3.903, 6.506], [9.068, 2.815, 8.079], [10.206, 10.769, 13.194], [10.659, 8.142, 1.898], [13.195, 1.46, 14.109], [4.31, 3.842, 9.837], [3.392, 7.475, 3.908], [10.248, 7.142, 11.408], [9.013, 13.167, 6.966], [0.411, 5.569, 3.993], [9.253, 13.907, 10.793], [13.534, 9.362, 0.699], [9.307, 11.986, 3.507], [8.718, 9.019, 5.225], [13.878, 10.605, 7.573], [13.606, 3.144, 8.72], [12.556, 13.152, 5.143], [4.58, 13.906, 2.095], [4.649, 9.864, 12.877], [13.612, 8.135, 11.307], [12.347, 13.746, 8.52], [2.064, 7.215, 0.168], [6.413, 5.537, 6.704], [2.092, 11.985, 0.242], [12.934, 5.854, 13.804], [2.316, 0.913, 10.337], [7.633, 8.186, 13.593], [1.739, 3.797, 0.945], [0.89, 1.149, 3.413], [5.343, 1.188, 7.059], [11.012, 3.279, 11.625], [12.674, 12.809, 1.496], [3.12, 6.937, 8.002], [1.612, 13.991, 6.522], [13.426, 6.852, 7.553], [10.658, 5.861, 5.01], [11.141, 3.43, 1.975], [10.336, 10.458, 9.384], [1.903, 11.046, 3.575], [12.263, 2.566, 5.341], [12.643, 8.908, 4.385]]}}, "structure_relaxed_by_dft": {"cubic_cell_side_angstrom": 14.223, "positions_angstrom": {"Ge": [[11.738, 5.503, 10.349], [2.572, 11.11, 12.181], [10.232, 13.02, 9.078], [2.597, 9.232, 5.235], [5.208, 5.75, 8.61], [10.52, 12.098, 5.671], [0.286, 8.828, 6.372], [8.476, 5.985, 10.691], [9.377, 7.381, 3.731], [12.625, 11.238, 14.081], [10.526, 3.693, 4.366], [1.012, 1.264, 1.105], [5.032, 10.372, 8.979], [6.174, 7.246, 0.839], [0.97, 9.133, 13.027], [6.414, 7.247, 10.161], [4.358, 7.841, 11.377], [2.89, 14.106, 0.036], [3.97, 13.426, 11.466]], "In": [[13.572, 11.545, 3.791], [2.93, 1.74, 7.697], [13.711, 0.808, 11.08], [2.061, 3.424, 3.813], [6.043, 2.983, 5.615], [12.896, 10.444, 10.218], [14.127, 4.605, 6.459], [11.709, 2.316, 8.221], [0.476, 5.97, 10.113], [13.561, 4.501, 1.897], [10.058, 5.802, 14.119]], "Sb": [[8.988, 9.885, 1.067], [5.727, 12.212, 4.97], [11.055, 9.625, 6.62], [10.496, 0.011, 2.755], [7.739, 11.952, 11.577], [3.179, 13.462, 4.337], [2.848, 8.949, 9.536], [6.805, 13.338, 13.945], [13.537, 3.593, 12.594], [7.108, 6.179, 3.114], [5.092, 2.647, 1.208], [5.58, 5.017, 13.704], [1.733, 12.701, 8.697], [3.758, 11.178, 6.814], [6.68, 2.374, 10.242], [9.169, 0.673, 0.213], [5.371, 1.203, 12.563], [3.105, 5.608, 12.221], [8.453, 1.995, 4.333], [9.764, 5.531, 8.435], [5.679, 8.085, 4.752], [5.849, 12.794, 9.627], [3.919, 8.762, 1.247], [7.978, 2.912, 1.64], [7.939, 3.978, 12.356]], "Se": [[4.644, 3.885, 3.523], [13.635, 12.17, 12.064], [6.958, 8.992, 8.634], [5.893, 10.213, 3.19], [2.508, 3.97, 6.419], [9.257, 3.007, 8.074], [10.419, 10.828, 13.319], [10.773, 8.179, 1.944], [13.077, 1.524, 14.179], [4.403, 3.769, 9.772], [3.497, 7.243, 3.527], [10.335, 7.266, 11.497], [8.952, 13.256, 7.083], [0.471, 5.596, 3.949], [9.209, 14.024, 10.945], [13.722, 9.357, 0.757], [9.328, 12.059, 3.572], [8.807, 9.066, 5.306], [13.951, 10.769, 7.791], [14.008, 3.349, 8.848], [12.483, 13.35, 5.287], [4.364, 14.074, 2.066], [4.684, 9.77, 12.776], [13.516, 8.273, 11.445], [12.332, 14.021, 8.699], [2.076, 7.112, 14.212], [6.598, 5.278, 6.745], [2.246, 11.806, 0.271], [12.966, 5.805, 13.946], [2.459, 0.705, 10.198], [7.776, 8.293, 13.607], [1.738, 3.576, 0.948], [0.636, 1.235, 3.503], [5.212, 0.855, 6.798], [11.174, 3.348, 11.522], [12.774, 12.863, 1.608], [3.274, 6.998, 7.819], [1.061, 0.092, 6.857], [13.563, 6.95, 7.583], [10.799, 5.964, 5.017], [11.233, 3.358, 2.124], [10.377, 10.665, 9.488], [1.942, 11.114, 3.59], [12.357, 2.735, 5.617], [12.809, 9.116, 4.541]]}}, "structure_as_vasp_had_left_it": {"cubic_cell_side_angstrom": 14.226, "positions_angstrom": {"Ge": [[11.749, 5.482, 10.341], [2.533, 11.123, 12.243], [10.231, 12.993, 9.035], [2.58, 9.231, 5.269], [5.181, 5.774, 8.653], [10.561, 12.09, 5.644], [0.253, 8.764, 6.314], [8.487, 5.993, 10.686], [9.37, 7.42, 3.735], [12.618, 11.246, 14.031], [10.483, 3.707, 4.32], [1.055, 1.276, 1.112], [5.022, 10.386, 8.99], [6.147, 7.238, 0.876], [0.953, 9.118, 13.027], [6.418, 7.265, 10.199], [4.373, 7.868, 11.435], [2.923, 14.082, 0.079], [3.913, 13.48, 11.569]], "In": [[13.604, 11.507, 3.752], [2.916, 1.775, 7.756], [13.613, 0.819, 11.033], [2.072, 3.455, 3.83], [6.03, 3.022, 5.6], [12.961, 10.432, 10.154], [14.095, 4.581, 6.441], [11.662, 2.257, 8.093], [0.542, 5.923, 10.07], [13.557, 4.477, 1.877], [10.077, 5.811, 14.09]], "Sb": [[8.958, 9.92, 1.029], [5.837, 12.17, 4.972], [11.104, 9.63, 6.637], [10.553, 14.215, 2.722], [7.725, 11.953, 11.531], [3.266, 13.451, 4.424], [2.839, 8.992, 9.609], [6.821, 13.312, 13.935], [13.529, 3.599, 12.58], [7.105, 6.183, 3.152], [5.062, 2.61, 1.21], [5.596, 4.996, 13.74], [1.721, 12.736, 8.807], [3.786, 11.207, 6.803], [6.698, 2.376, 10.24], [9.187, 0.654, 0.189], [5.418, 1.228, 12.587], [3.138, 5.622, 12.287], [8.432, 1.979, 4.338], [9.767, 5.526, 8.422], [5.745, 8.115, 4.829], [5.756, 12.832, 9.661], [3.913, 8.812, 1.258], [7.964, 2.872, 1.63], [7.975, 3.984, 12.368]], "Se": [[4.646, 3.955, 3.499], [13.664, 12.169, 12.016], [6.965, 9.016, 8.676], [5.955, 10.195, 3.182], [2.49, 4.007, 6.447], [9.209, 3.006, 8.037], [10.407, 10.838, 13.272], [10.743, 8.219, 1.929], [13.124, 1.521, 14.188], [4.405, 3.763, 9.795], [3.475, 7.329, 3.711], [10.344, 7.286, 11.472], [8.954, 13.228, 7.039], [0.451, 5.607, 3.938], [9.222, 14.011, 10.905], [13.687, 9.352, 0.735], [9.379, 12.036, 3.537], [8.823, 9.082, 5.35], [14.024, 10.726, 7.726], [13.925, 3.318, 8.827], [12.522, 13.348, 5.239], [4.419, 14.059, 2.098], [4.671, 9.793, 12.868], [13.552, 8.244, 11.409], [12.329, 13.98, 8.623], [2.082, 7.125, 0.029], [6.561, 5.324, 6.774], [2.178, 11.812, 0.333], [12.989, 5.82, 13.929], [2.395, 0.741, 10.278], [7.756, 8.256, 13.626], [1.761, 3.588, 0.945], [0.704, 1.22, 3.514], [5.173, 0.868, 6.761], [11.139, 3.351, 11.562], [12.793, 12.862, 1.578], [3.237, 7.026, 7.887], [1.073, 0.087, 6.91], [13.531, 6.926, 7.575], [10.8, 5.97, 4.986], [11.179, 3.389, 2.066], [10.405, 10.633, 9.452], [1.986, 11.091, 3.613], [12.337, 2.716, 5.518], [12.799, 9.08, 4.481]]}}, "notes_on_the_results": {"why_null": "Values of youngs_modulus_gpa, bulk_modulus_gpa and shear_modulus_gpa that aren't known to be sound are left out."}, "run_times": ["melt and quench on a learned NEP in LAMMPS, and an anneal on PET-MAD-S 1.6, 6 runs (100 atoms): 1,793 to 2,315 s each on 4 vCPUs (AMD EPYC).", "r²SCAN+rVV10 relaxation in our DFT code, 6 runs (100 atoms): 112 to 226 s each on 8 vCPUs (AMD EPYC, Intel Xeon).", "r²SCAN optical spectrum and HSE06 levels in our DFT code, 6 runs (100 atoms): 126 to 607 s each on 16 vCPUs (AMD EPYC, Intel Xeon)."]}